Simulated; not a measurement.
{"property": "hyperfine couplings of a paramagnetic defect, as ESR and ENDOR would see them", "host": "α-Al₂O₃", "formula": "Al2O3", "defect": "C on a site of Al next to a vacancy of Al", "symbol": "C_Al–v_Al", "charge": 1, "spin_S": "3/2", "method": "Every coupling is calculated by DFT, and not measured, in the plane-wave PAW program VASP 6.6.1 (a patched build), with the tensors as in Szász, Hornos, Marsman and Gali (Phys. Rev. B 88, 075202). Each is under its method's name: the screened hybrid HSE06; DD-PBE0, an unscreened hybrid with a share of 1/ε∞ = 0.322 of exact exchange (with ε∞ from r²SCAN in our DFT code); the meta-GGA r²SCAN; or the GGA PBEsol. With less exact exchange a trapped carrier tends to spread further. The cell has 190 sites, on r²SCAN's lattice from our DFT code, with the Γ point alone, a cutoff of 400 eV and the PAW files Al_GW, C and O. The starting structure and the spin came from an earlier search over sites, shapes and spins, in r²SCAN and HSE06 in our DFT code. HSE06 relaxed it at that spin, aiming at forces under 0.05 eV/Å. Each method was then made self-consistent at that one structure and spin, from HSE06's orbitals. The contact term includes VASP's perturbative term for the core's polarisation at C and O, which VASP finds with a GGA's potential in every method. It leaves out the frozen core's polarisation at Al. No zero-field splitting is given, since this method can't give one for spins on heavier atoms or on separate anions. The calculation is scalar-relativistic, with no spin–orbit coupling, and so has no g shift and no orbital term. It has no vibrations either. Nuclear spins, moments and abundances are from EasySpin's table, after Stone (IAEA INDC(NDS)-0658 and 0650).", "lab_check": "For nuclei other than transition-metal guests' own, the method passed its check against 73 measured couplings of 45 centres: HSE06's median error in a coupling's size was 7%, with 65 within 30%. DD-PBE0's was 7%, r²SCAN's 10% and PBEsol's 19%. HSE06's median error in 16 measured quadrupole couplings' sizes was 8%, and 58 of 71 centres had the point group of their source's model. Signs weren't checked, and many of the measured values were read from abstracts or from others' tables. Another 8 measured centres have no finished calculation.", "known_error": "In tests in HSE06 on a few centres, the largest coupling of the atom with the most spin changed by up to 7% in a cell twice as large (5 centres, in SiC, AlN, Si₃N₄ and HfO₂), by up to 3% with a higher cutoff and finer grids (9 centres), and by under 1% when relaxed further (10). In the first two of those tests, weaker couplings changed by up to 11% and 6%. All of those were at the Γ point. For five more centres in smaller cells of InGaZnO₄, In₂O₃ and ZnO, three of them at a mean-value point, the higher cutoff and finer grids changed none by over 4%. In narrower gaps the spin reaches further, and the errors are larger: for Se⁺ in Si, in PBEsol, 512 sites on a mesh changed the nearest Si's coupling by about 20%, and a weaker one by over a factor of two. Each PAW file was tested on a few small radicals or free ions, against all-electron X2C in PySCF in the same functional, with the coupling's operator by our own code. Each isotope below has VASP's error in a for the worst test with s-like spin, and for the worst with pure p or d spin, whose a comes from polarisation alone, where there was such a test. Those errors are percentages of the all-electron HSE06 value, and a positive one lies on the side away from zero. With p or d spin, much of r²SCAN's and PBEsol's difference from HSE06 in a is this error in the core's treatment, so b and the atoms' spins compare the functionals more fairly. The field gradients weren't tested in that way. Quadrupole couplings of B, Zn, Ga, Ge and In may be somewhat off. Searching 61 defects again, with three times the random moves, found a lower state at 7 of their 183 stable charges (4%).", "definitions": "Couplings are for H = S·A·I, with the state's whole spin S, and include the sign of the isotope's magnetic moment. The isotropic part a is the contact term. The axial part b is half of the dipolar principal value of largest size, so an axial tensor has a + 2b along its axis and a − b across it. At g = 2, 28.0 MHz splits a line by 1 mT. Vzz is the electric field gradient's principal value of largest size, and η is |Vxx − Vyy|/|Vzz|. In the methods other than HSE06, b and Vzz are from the principal values whose axes lie nearest to HSE06's. An atom's spin is the net spin, in electrons, of all the space that is nearer to it than to any other atom, so a vacancy's is shared among its neighbours. The parts by angular momentum are those within its PAW sphere, which misses much of a diffuse orbital and can take in some of a neighbour's. Places are in Å from the defect's middle. They and the axes are in the Cartesian frame of the primitive cell below. A small v is a vacancy.", "notes": ["The search's lowest state has opposed spins, whose couplings one determinant can't give, so the state with those spins parallel is given by our choice.", "Another state, with Sz = 1/2, was relaxed too, and in HSE06 lies 0.00 eV above this one, which is too close to tell which is the ground state. That one has opposed spins, and so is a mixture of spin states, whose own energies usually lie further apart.", "The quadrupole coupling of Al may be somewhat too small, through its PAW file."], "structure_in_HSE06": {"in_words": "One Al lies between the sites, with 6 O at 1.89 to 1.95 Å. One C lies between the sites, with 3 O at 1.28 to 1.29 Å. A 6-fold site of Al is empty, 1.86 Å from the Al and 5.19 Å from the C. A 6-fold site of Al is empty, 4.64 Å from the Al and 1.30 Å from the C. A 6-fold site of Al is empty, 1.99 Å from the Al and 1.35 Å from the C. Those two atoms are 3.34 Å apart. A host's atom between the sites, with an empty site beside it, has sometimes just swung aside, with its bonds whole.", "atoms_as_element_x_y_z_spin": ["Al 0.00 0.00 1.62 0.00", "C 0.00 0.00 -1.72 0.00", "O -1.28 -0.01 -1.70 0.00", "O 0.65 1.11 -1.71 0.00", "O 0.66 -1.11 -1.73 0.01", "O 0.91 1.38 2.56 0.01", "O 0.72 -1.49 2.54 0.00", "O -1.66 0.13 2.55 0.01", "O -0.72 1.49 0.60 0.00", "O -0.92 -1.37 0.61 0.00", "O 1.65 -0.11 0.60 0.00", "O -1.00 1.45 -3.91 0.05", "O -0.84 -1.67 -3.90 0.78", "O 1.88 0.12 -3.91 0.78", "O -0.76 -1.31 4.93 0.01", "O 1.51 0.02 4.94 0.02", "O -0.83 1.38 4.97 0.79", "Al 0.02 -0.06 6.03 -0.01"]}, "spin_on_all_atoms_by_element": {"HSE06": {"Al": -0.05, "C": 0.0, "O": 3.05}, "DD-PBE0": {"Al": -0.05, "C": 0.0, "O": 3.05}, "r²SCAN": {"Al": -0.05, "C": 0.0, "O": 3.05}, "PBEsol": {"Al": -0.02, "C": 0.0, "O": 3.02}}, "isotopes": {"¹³C": {"I": "1/2", "γ/2π_MHz/T": 10.708, "natural_abundance_percent": 1.07, "tests_on_radicals": {"with s-like spin": {"all_electron_a_in_HSE06_MHz": 288, "VASP's_error_percent": {"HSE06": 1, "r²SCAN": 9, "PBEsol": 5}}, "with pure p spin": {"all_electron_a_in_HSE06_MHz": 83.2, "VASP's_error_percent": {"HSE06": 5, "r²SCAN": 40, "PBEsol": 19}}, "VASP's_error_in_b_in_HSE06_percent": 3}}, "²⁷Al": {"I": "5/2", "γ/2π_MHz/T": 11.103, "Q_barn": 0.1466, "natural_abundance_percent": 100.0, "tests_on_radicals": {"with s-like spin": {"all_electron_a_in_HSE06_MHz": 640, "VASP's_error_percent": {"HSE06": -1, "r²SCAN": -5, "PBEsol": 0}}, "with pure p spin": {"all_electron_a_in_HSE06_MHz": -118, "VASP's_error_percent": {"HSE06": 4, "r²SCAN": 11, "PBEsol": -4}}, "VASP's_error_in_b_in_HSE06_percent": 0}}, "¹⁷O": {"I": "5/2", "γ/2π_MHz/T": -5.774, "Q_barn": -0.0256, "natural_abundance_percent": 0.038, "tests_on_radicals": {"with s-like spin": {"all_electron_a_in_HSE06_MHz": -275, "VASP's_error_percent": {"HSE06": 3, "r²SCAN": 15, "PBEsol": 6}}, "with pure p spin": {"all_electron_a_in_HSE06_MHz": -58.8, "VASP's_error_percent": {"HSE06": 5, "r²SCAN": 69, "PBEsol": 19}}, "VASP's_error_in_b_in_HSE06_percent": 2}}}, "about_the_shells": "No symmetry was imposed on the runs. The approximate point group has those of the crystal's operations that keep the nearby atoms within 0.07 Å (0.2 Å in a flexible network, if its bonds match), and the main spins and their couplings within 15%, in HSE06 or on a mesh if one was run. Spins and tensors are averaged over it, since the supercell and its k-point often have less symmetry than the defect. Where they split like nuclei by more than that, the group found is too low. A shell is the nuclei of one element that lie about as far from the defect's middle and whose principal values match within about 5% of the largest, by symmetry or by chance. Its values are their mean, and its place, neighbours and axis are those of one of them. Only the defect's own atoms, those with the most spin and the most strongly coupled are given, and none that lies nearly as close to the defect's image in the next cell. The values are for one frozen structure, whose spin can be gathered on fewer atoms than ESR finds. A real centre that hops or tunnels between like distortions shows their average, and one on another of the host's sites may differ.", "approximate_point_group": "C1", "shells": [{"nucleus": "¹³C", "count": 1, "role": "the defect's own", "place_Å": "0.00 0.00 -1.72", "from_the_nearest_atom_with_the_most_spin_Å": 6.88, "neighbours": "3 O at 1.28 to 1.29 Å", "spin_on_each_atom": {"HSE06": 0.0, "DD-PBE0": 0.0, "r²SCAN": -0.001, "PBEsol": -0.001}, "isotropic_a_MHz": {"HSE06": 0.01, "DD-PBE0": 0.03, "r²SCAN": -0.02, "PBEsol": -0.09}, "core's_part_of_a_in_HSE06_MHz": 0.0, "axial_b_MHz": {"HSE06": 0.29, "DD-PBE0": 0.3, "r²SCAN": 0.24, "PBEsol": 0.2}, "principal_values_in_HSE06_MHz": [0.58, -0.44, -0.11], "axis_of_b_in_HSE06": "-0.17 0.28 0.95"}, {"nucleus": "²⁷Al", "count": 1, "role": "the defect's own", "place_Å": "0.00 0.00 1.62", "from_the_nearest_atom_with_the_most_spin_Å": 3.71, "neighbours": "6 O at 1.89 to 1.95 Å", "spin_on_each_atom": {"HSE06": 0.0, "DD-PBE0": 0.0, "r²SCAN": 0.0, "PBEsol": 0.0}, "isotropic_a_MHz": {"HSE06": -0.11, "DD-PBE0": -0.1, "r²SCAN": -0.17, "PBEsol": -0.23}, "axial_b_MHz": {"HSE06": 0.18, "DD-PBE0": 0.18, "r²SCAN": 0.16, "PBEsol": 0.15}, "principal_values_in_HSE06_MHz": [-0.29, -0.28, 0.24], "axis_of_b_in_HSE06": "-0.15 0.27 0.95", "quadrupole_coupling_eQVzz/h_MHz": {"HSE06": 3.71, "DD-PBE0": 3.74, "r²SCAN": 3.46, "PBEsol": 3.6}, "η_in_HSE06": 0.16}, {"nucleus": "¹⁷O", "count": 1, "role": "the one with the most spin in HSE06", "place_Å": "-0.83 1.38 4.97", "neighbours": "3 Al at 1.87 to 1.98 Å", "spin_on_each_atom": {"HSE06": 0.785, "DD-PBE0": 0.826, "r²SCAN": 0.698, "PBEsol": 0.571}, "spin_in_its_sphere_in_HSE06": {"s": 0.012, "p": 0.643}, "isotropic_a_MHz": {"HSE06": -17.6, "DD-PBE0": -19.8, "r²SCAN": -30.6, "PBEsol": -8.6}, "core's_part_of_a_in_HSE06_MHz": 34.1, "axial_b_MHz": {"HSE06": -40.6, "DD-PBE0": -42.5, "r²SCAN": -36.5, "PBEsol": -28.9}, "principal_values_in_HSE06_MHz": [-98.8, 23.1, 23.0], "axis_of_b_in_HSE06": "-0.57 0.28 0.77", "quadrupole_coupling_eQVzz/h_MHz": {"HSE06": -12.7, "DD-PBE0": -13.5, "r²SCAN": -10.9, "PBEsol": -7.9}, "η_in_HSE06": 0.21}, {"nucleus": "¹⁷O", "count": 2, "place_Å": "-0.84 -1.67 -3.90", "from_the_nearest_atom_with_the_most_spin_Å": 9.38, "neighbours": "3 Al at 1.87 to 1.94 Å", "spin_on_each_atom": {"HSE06": 0.779, "DD-PBE0": 0.818, "r²SCAN": 0.685, "PBEsol": 0.563}, "spin_in_its_sphere_in_HSE06": {"s": 0.012, "p": 0.637}, "isotropic_a_MHz": {"HSE06": -16.3, "DD-PBE0": -18.4, "r²SCAN": -29.1, "PBEsol": -8.27}, "core's_part_of_a_in_HSE06_MHz": 33.8, "axial_b_MHz": {"HSE06": -40.3, "DD-PBE0": -42.1, "r²SCAN": -35.9, "PBEsol": -28.8}, "principal_values_in_HSE06_MHz": [-97.0, 24.1, 24.0], "axis_of_b_in_HSE06": "0.40 0.91 -0.04", "quadrupole_coupling_eQVzz/h_MHz": {"HSE06": -13.1, "DD-PBE0": -13.9, "r²SCAN": -11.2, "PBEsol": -8.22}, "η_in_HSE06": 0.2}, {"nucleus": "¹⁷O", "count": 1, "place_Å": "3.83 1.33 -3.86", "from_the_nearest_atom_with_the_most_spin_Å": 9.98, "neighbours": "4 Al at 1.86 to 2.04 Å", "spin_on_each_atom": {"HSE06": 0.136, "DD-PBE0": 0.123, "r²SCAN": 0.14, "PBEsol": 0.138}, "spin_in_its_sphere_in_HSE06": {"s": 0.005, "p": 0.12}, "isotropic_a_MHz": {"HSE06": -9.44, "DD-PBE0": -10.2, "r²SCAN": -10.4, "PBEsol": -5.66}, "core's_part_of_a_in_HSE06_MHz": 6.52, "axial_b_MHz": {"HSE06": -7.97, "DD-PBE0": -7.32, "r²SCAN": -8.07, "PBEsol": -7.55}, "principal_values_in_HSE06_MHz": [-25.4, -1.48, -1.46], "axis_of_b_in_HSE06": "0.81 0.55 0.17", "quadrupole_coupling_eQVzz/h_MHz": {"HSE06": 3.23, "DD-PBE0": 3.14, "r²SCAN": 3.12, "PBEsol": 3.0}, "η_in_HSE06": 0.64}, {"nucleus": "¹⁷O", "count": 1, "place_Å": "-0.75 -3.98 -3.85", "from_the_nearest_atom_with_the_most_spin_Å": 10.32, "neighbours": "4 Al at 1.87 to 2.01 Å", "spin_on_each_atom": {"HSE06": 0.13, "DD-PBE0": 0.117, "r²SCAN": 0.137, "PBEsol": 0.144}, "spin_in_its_sphere_in_HSE06": {"s": 0.004, "p": 0.115}, "isotropic_a_MHz": {"HSE06": -8.77, "DD-PBE0": -9.53, "r²SCAN": -10.0, "PBEsol": -5.92}, "core's_part_of_a_in_HSE06_MHz": 6.25, "axial_b_MHz": {"HSE06": -7.64, "DD-PBE0": -7.02, "r²SCAN": -7.92, "PBEsol": -7.83}, "principal_values_in_HSE06_MHz": [-24.1, -1.15, -1.11], "axis_of_b_in_HSE06": "-0.08 0.98 -0.16", "quadrupole_coupling_eQVzz/h_MHz": {"HSE06": 3.2, "DD-PBE0": 3.12, "r²SCAN": 3.09, "PBEsol": 2.97}, "η_in_HSE06": 0.62}, {"nucleus": "¹⁷O", "count": 1, "place_Å": "-1.46 2.74 6.89", "from_the_nearest_atom_with_the_most_spin_Å": 2.44, "neighbours": "4 Al at 1.85 to 2.07 Å", "spin_on_each_atom": {"HSE06": 0.138, "DD-PBE0": 0.118, "r²SCAN": 0.157, "PBEsol": 0.173}, "spin_in_its_sphere_in_HSE06": {"s": 0.004, "p": 0.123}, "isotropic_a_MHz": {"HSE06": -7.28, "DD-PBE0": -7.7, "r²SCAN": -9.22, "PBEsol": -4.66}, "core's_part_of_a_in_HSE06_MHz": 6.72, "axial_b_MHz": {"HSE06": -7.99, "DD-PBE0": -6.99, "r²SCAN": -8.71, "PBEsol": -8.91}, "principal_values_in_HSE06_MHz": [-23.3, 0.83, 0.6], "axis_of_b_in_HSE06": "-0.16 0.60 0.78", "quadrupole_coupling_eQVzz/h_MHz": {"HSE06": 0.82, "DD-PBE0": 0.79, "r²SCAN": 0.87, "PBEsol": 0.89}, "η_in_HSE06": 0.93}, {"nucleus": "²⁷Al", "count": 1, "place_Å": "0.05 2.85 5.70", "from_the_nearest_atom_with_the_most_spin_Å": 1.87, "neighbours": "6 O at 1.83 to 1.98 Å", "spin_on_each_atom": {"HSE06": -0.008, "DD-PBE0": -0.008, "r²SCAN": -0.007, "PBEsol": -0.004}, "spin_in_its_sphere_in_HSE06": {"s": -0.003, "p": -0.005, "d": -0.001}, "isotropic_a_MHz": {"HSE06": -8.86, "DD-PBE0": -9.01, "r²SCAN": -7.99, "PBEsol": -6.79}, "axial_b_MHz": {"HSE06": 0.38, "DD-PBE0": 0.4, "r²SCAN": 0.3, "PBEsol": 0.27}, "principal_values_in_HSE06_MHz": [-9.46, -9.01, -8.11], "axis_of_b_in_HSE06": "0.36 0.83 0.42", "quadrupole_coupling_eQVzz/h_MHz": {"HSE06": -2.8, "DD-PBE0": -2.96, "r²SCAN": -2.49, "PBEsol": -2.5}, "η_in_HSE06": 0.39}], "agreement_between_methods": {"about": "Each is against HSE06. The overlap is 1 − Σ|s − s′|/Σ(|s| + |s′|) over all atoms, and is 1 where their spins are the same. The counts and the mean are over the shells above that have a principal value of 5 MHz or more in HSE06, and the mean is of the changes' sizes, in the principal value whose axis lies nearest to that of HSE06's largest.", "DD-PBE0": {"overlap_of_the_atoms'_spins": 0.96, "shells_with_the_same_sign_of_a": "6 of 6", "same_strongest_shell": true, "mean_change_in_the_largest_principal_value_percent": 4}, "r²SCAN": {"overlap_of_the_atoms'_spins": 0.91, "shells_with_the_same_sign_of_a": "6 of 6", "same_strongest_shell": true, "mean_change_in_the_largest_principal_value_percent": 8}, "PBEsol": {"overlap_of_the_atoms'_spins": 0.79, "shells_with_the_same_sign_of_a": "6 of 6", "same_strongest_shell": true, "mean_change_in_the_largest_principal_value_percent": 21}}, "host_crystal": {"space_group": "R-3c", "primitive_cell_Å": ["-4.7596 0.0000 0.0000", "2.3798 -4.1219 0.0000", "-2.3798 1.3740 4.3321"], "supercell_matrix": [[-2, -3, -1], [0, 2, -1], [3, 0, -1]], "nearest_image_Å": 12.7}, "run_times": ["a rough start in PBEsol or PBEsol+U, an HSE06 relaxation, and the couplings in HSE06 and then in the three other methods, in VASP (189 atoms): 4,954 s on 16 vCPUs (Intel Xeon).", "a rough start in PBEsol or PBEsol+U and an HSE06 relaxation of the other state, in VASP (189 atoms): 3,274 s on 16 vCPUs (Intel Xeon)."]}